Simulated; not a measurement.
{"formula": "C10H6Cu3N16O4", "space_group": "P2_1/c", "property": "Bader charges", "method": {"name": "r²SCAN+rVV10, with Bader's analysis of the density", "program": "our DFT code", "known_error": "In our tests on over 100 crystals, our DFT code's and VASP's mean charges of an element differed by 0.01 e in the median, and by about 0.3 e at most, in perchlorates, where our DFT code's match a calculation with all the electrons."}, "notes": ["Sites are numbered by element in the order of the structure's list, and are given only where an element's atoms differ by 0.05 e or more.", "A Bader charge is not an oxidation state: in a salt it's usually smaller, and in an alloy it also counts how the atoms share the space.", "Our own script averages the atoms' charges, and gives any maximum of the density on a bond between two like atoms of a non-metal or metalloid to those atoms.", "The remaining notes are on the crystal's structure and ground state.", "r²SCAN makes azides too stable beside N₂. So an azide can seem stable though the real one would release energy by giving off N₂.", "Without a U, the gap in r²SCAN+rVV10 of a compound with moments on an open d shell can be several times too narrow.", "r²SCAN+rVV10 can choose the wrong magnetic order, or give one to a crystal that really has none."], "values": {"mean_charges_e": {"Cu": 1.13, "C": 0.83, "O": -1.23, "N": -0.48, "H": 0.16}, "charges_of_unlike_sites_e": {"C1": 0.53, "C2": 0.56, "C3": 0.04, "C4": 1.2, "C5": 1.78, "N1": -0.38, "N2": -0.19, "N3": -0.36, "N4": 0.0, "N5": -1.32, "N6": -0.22, "N7": -1.32, "N8": -0.04}, "mean_basin_volumes_Å3": {"Cu": 10.2, "C": 8.1, "O": 15.0, "N": 13.4, "H": 5.3}}, "structure": {"cell": {"a": 7.354, "b": 14.802, "c": 9.167, "beta": 122.14}, "sites": [["Cu", "2a", 0, 0, 0], ["Cu", "4e", 0.1386, 0.0164, 0.705], ["C", "4e", 0.2348, 0.6698, 0.6655], ["C", "4e", 0.3855, 0.1772, 0.6911], ["C", "4e", 0.4217, 0.7198, 0.7583], ["C", "4e", 0.4318, 0.5474, 0.6765], ["C", "4e", 0.4404, 0.0467, 0.1178], ["O", "4e", 0.2724, 0.0911, 0.0346], ["O", "4e", 0.3747, 0.5705, 0.3481], ["N", "4e", 0.0499, 0.0451, 0.2348], ["N", "4e", 0.066, 0.1261, 0.254], ["N", "4e", 0.0787, 0.596, 0.968], ["N", "4e", 0.0856, 0.2028, 0.2724], ["N", "4e", 0.2421, 0.5833, 0.6263], ["N", "4e", 0.2606, 0.5958, 1.0011], ["N", "4e", 0.3824, 0.091, 0.7336], ["N", "4e", 0.4382, 0.5975, 0.0423], ["H", "4e", 0.0781, 0.6972, 0.6251], ["H", "4e", 0.2318, 0.2108, 0.6173], ["H", "4e", 0.4172, 0.7109, 0.2935]], "relaxed_in": "r²SCAN+rVV10", "starting_structure": "a measured one from the Crystallography Open Database"}, "ground_state": {"method": "r²SCAN+rVV10", "program": "our DFT code", "energy_above_hull_meV_per_atom": 362, "magnetic_order": "antiferromagnetic"}, "notes_on_the_results": {"notes": ["The remaining notes are on the crystal's structure and ground state.", "Its volume ends 6% smaller than in the measured structure from which it began. The calculation leaves out thermal and zero-point expansion."]}, "run_times": {"this_property": ["Our DFT code, r²SCAN+rVV10 single point with Bader charges (156 atoms, 24 k-points, spin-polarised): 12 min on 16 vCPUs (AMD EPYC)."]}}